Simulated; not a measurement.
{"formula": "Pd2ZrAl", "space_group": "Fm-3m", "property": "relaxed structure and formation energy", "method": {"name": "r²SCAN", "program": "dft", "known_error": "On alloys and other crystals with few anions or none in our tests, it missed measured formation enthalpies by 0.05 eV per atom and volumes by 1.5% on average."}, "notes": ["A learned potential took the relaxation's first steps, and DFT finished it. No distortion of lower symmetry was looked for, except any that an order of spins or orbitals brings, so the crystal may be unstable against one.", "The hull is built from a list of measured and predicted phases of these elements, in the same method. Most of those were relaxed by a learned potential and then loosely by DFT, which in a few left the potential's cell as it was.", "In our tests the cohesive energies of 22 transition metals missed by 0.4 eV per atom on average, and a compound carries its elements' errors in proportion.", "The states at the Fermi level are averaged over about 0.1 eV.", "A real form can lie above another if it is made at high pressure or temperature. DFT can also misrank two forms, as r²SCAN puts rutile above anatase, and hcp Co above bcc."], "values": {"formation_energy_eV_per_atom": -0.828, "energy_above_hull_meV_per_atom": 27, "cohesive_energy_eV_per_atom": 5.2, "band_gap_eV": 0.0, "states_at_fermi_level_per_eV_per_atom": 0.64, "unenhanced_sommerfeld_coefficient_mJ_per_K2_per_mol_of_atoms": 1.52, "density_g_per_cm3": 8.3, "volume_Å3_per_atom": 16.56, "magnetic_order": "none", "dimensions_of_bonding": 3, "is_polar": false, "nearest_neighbours_Å": {"Pd–Al": 2.78, "Pd–Zr": 2.78}, "neighbours": {"Pd": "4 Zr at 2.78 Å, 4 Al at 2.78 Å and 6 Pd at 3.21 Å", "Zr": "8 Pd at 2.78 Å and 6 Al at 3.21 Å", "Al": "8 Pd at 2.78 Å and 6 Zr at 3.21 Å"}, "lowest_mixture_of_other_formulas": [{"formula": "Zr6Pd16Al7", "space_group": "Fm-3m", "share_of_atoms": 0.695, "formation_energy_eV_per_atom": -0.877, "structure_is_by_analogy": true}, {"formula": "ZrPdAl", "space_group": "P-62c", "share_of_atoms": 0.247, "formation_energy_eV_per_atom": -0.801, "structure_is_by_analogy": true}, {"formula": "Zr7Pd10", "space_group": "Cmce", "share_of_atoms": 0.058, "formation_energy_eV_per_atom": -0.75, "structure_is_by_analogy": true}], "energy_above_that_mixture_meV_per_atom": 23}, "measured": ["Measured: band gap 0 eV (Heusler, a metal, no gap)."], "structure": {"cell": {"a": 6.423}, "sites": [["Pd", "8c", 0.25, 0.25, 0.25], ["Zr", "4a", 0, 0, 0], ["Al", "4b", 0.5, 0.5, 0.5]], "relaxed_in": "r²SCAN", "before_relaxation": {"source": "a calculated one from the Materials Project", "space_group": "Fm-3m", "cell": {"a": 6.425}, "sites": [["Pd", "8c", 0.25, 0.25, 0.25], ["Zr", "4a", 0, 0, 0], ["Al", "4b", 0.5, 0.5, 0.5]]}}, "notes_on_the_results": {"notes": ["The formation energy is relative to fcc Pd (ferromagnetic in r²SCAN, unlike the real metal; the moments lower it by about 10 meV per atom), ω-Zr (lower in r²SCAN than its usual form) and fcc Al.", "The crystal lies 27 meV per atom above another structure of this formula, one from OQMD in space group P6_3/mmc. That structure has a formation energy of −0.855 eV per atom and 17.0 Å³ per atom, and is listed with 8 atoms in its primitive cell. On its own mesh of k-points, that structure's gap is zero in r²SCAN.", "The relaxed crystal is itself among the listed phases, one from the Materials Project, and the Materials Project or the COD lists a sample in its space group.", "No lower state came from starting with parallel or opposed spins."]}, "run_times": {"relaxation_and_ground_state": ["r²SCAN single point, 7 runs: from 2 s (4 atoms, 8×8×8 k-mesh, light settings) to 14 s (8 atoms, 256 k-points, spin-polarised, light settings) on 4 vCPUs, summing to 45 s.", "r²SCAN relaxation, 2 runs (4 atoms, 4 steps): 7 s (8×8×8 k-mesh) and 19 s (15×15×15 k-mesh) on 4 vCPUs.", "r²SCAN single point with band energies (4 atoms, 9×9×9 k-mesh, bands at 132 k-points): 4 s on 4 vCPUs (AMD EPYC).", "Together these used 5.0 vCPU-minutes."]}}